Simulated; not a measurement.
{"material": "amorphous SiO₂/largely crystalline HfO₂ with an oxide layer of 50% Yb and 50% Zr, at 3.6×10¹⁴ cations/cm²", "family": "thinner and thicker dipole layers between amorphous silica and largely crystalline hafnia", "design": {"dopant": "Zr", "codopant": "Yb", "share": 50, "cations": 4}, "added_cations_1e14_per_cm2": {"Yb": 1.81, "Zr": 1.81}, "method": "Learned potentials made this structure. NEP89 quenched the two films, and PET-MAD relaxed them, and then, with every mass set to 25 u, melted the middle of the stack at 5000 K, held it at 3200 K for 4.5 ps, cooled it to 1400 K in 9 ps and then to 100 K, and relaxed it. r²SCAN in VASP at 420 eV (PAW, Γ point, dipole correction) then relaxed it for up to 12 steps, towards 0.12 eV/Å. Atoms tagged 0 stayed where the potentials put them, and those tagged 2 moved as one body. A threshold shift is the vacuum step of a blank, which is the same stack with a layer of HfO₂, less this stack's. The learned potential is poor for open 4f shells, so it melted Lu in place of Yb, and only the DFT relaxation tells the two apart. There Yb is trivalent, with its 4f electrons held in the core, so their levels are left out of the gap. Our DFT code has no PAW file of Eu, Gd or Yb with 4f in the core, so VASP calculated these cells. The undoped ones are our DFT code's. The blank's layer has as many cations as this one. What HSE06 adds to the blank is taken from a blank with eight. No cell was tested for whether bonds still join the silica to the hafnia.", "check_against_measurements": "At this dose the method failed its check. With La, Al and Y, mean shifts from the blank were 0.165 V off, where predicting no shift gives 0.166, though the three came out in the measured order. From the stack with no layer, which wasn't the check's zero, they were 0.05 V off. The measured values were interpolated or scaled from other doses, and the other elements and quantities are unchecked at this one. No measured shift was compared for Yb. No measured shift was compared for Zr.", "limits": "There is no silicon channel, gate metal or fixed charge, and the layer was put at the interface by hand. The potentials have no explicit long-range electrostatics. PET-MAD's energies favour large dipoles more than r²SCAN's do, so it probably exaggerates differences between layers. The slab's free faces can set its gap. The melt's height is fixed by an assumed volume for each oxide, which the added thickness mostly repeats.", "note": "This is one small glass. Its step scatters from glass to glass by 0.6 to 1.2 V, depending on the layer, so only the mean of many is a prediction. A state's shares are of its weight inside VASP's PAW spheres, and another division would give other shares.", "zero_of_the_shifts": "The blank only adds HfO₂ to HfO₂, which should shift nothing, yet its vacuum step lies 0.21 ± 0.05 V from that of the stack with no layer, for an unknown cause. So the zero of these shifts is unsure by about that much, and those from the blank were mostly more negative than the measured ones. This layer's mean shift is negative from the blank and positive from the stack with no layer, so the calculation doesn't show which way it moves a threshold.", "threshold_shift_of_all_cells_V": {"mean": -0.121, "standard_error": 0.069, "cells": 128, "mean_from_the_stack_with_no_layer": 0.092}, "r2SCAN": {"vacuum_step_hafnia_less_silica_eV": -1.511, "slab_gap_eV": 4.101, "highest_filled_state_shares": {"O": 0.94, "Si": 0.0, "Hf": 0.06, "Yb": 0.0, "Zr": 0.0}, "lowest_empty_state_shares": {"O": 0.17, "Si": 0.02, "Hf": 0.22, "Yb": 0.11, "Zr": 0.48}, "threshold_shift_V": 0.239, "largest_force_left_eV_per_angstrom": 0.7, "dopants": {"Yb": {"effective_coordination_number": 4.05, "oxygen_bond_angstrom": 2.106, "share_of_its_oxygens_on_Si": 0.88, "share_of_its_oxygens_on_Hf": 0.25}, "Zr": {"effective_coordination_number": 4.68, "oxygen_bond_angstrom": 2.04, "share_of_its_oxygens_on_Si": 0.3, "share_of_its_oxygens_on_Hf": 0.8}}, "Si_O_Si_bridges": 41, "oxygens_on_one_Si": 14, "O_O_bonds": 0}, "structure_from_the_learned_potentials": {"cell_angstrom": [10.5, 10.5, 28.0], "elements": "O Si O O O Si Si Si Si O O Si O O O O Si O O O O O O Si O Si O O O O O Si O O O O Si O O Si O O Si O Si Si O O O Si Si Si Si O Si Si O Si O O O Si Si O O O O O O O O O O Hf O O O Hf Hf Hf O O O Hf O O O O Hf Hf Hf Hf O Hf Hf O O O O O Hf Hf O O O Hf Hf Hf O O O O O O O Hf O O O O O O O Hf O O Hf Hf Hf O O Hf O O O O Hf O O O O O O Hf O Yb O O O Zr Yb O Zr O O", "tags": "10011101111111000001100011010111011110101011100001010001110100000111000122221112212121111111212211222121222122221112111221121212211122112211221211111111111", "positions_angstrom": [[4.613, 10.082, 12.035], [4.524, 10.298, 5.863], [1.972, 4.996, 6.409], [3.188, 10.466, 9.827], [3.155, 4.411, 12.117], [3.998, 3.064, 11.799], [3.104, 3.962, 6.979], [9.317, 7.784, 13.93], [5.794, 9.255, 11.23], [0.734, 8.465, 10.41], [9.297, 2.083, 15.057], [0.563, 9.123, 11.857], [3.037, 1.727, 11.809], [8.74, 4.268, 11.333], [4.598, 0.019, 7.501], [3.506, 0.895, 5.2], [0.924, 6.164, 6.874], [7.426, 4.479, 6.256], [9.435, 8.549, 8.573], [3.11, 6.999, 13.133], [7.254, 9.784, 11.527], [1.912, 10.171, 6.804], [0.801, 6.593, 8.443], [9.848, 1.529, 6.207], [7.909, 7.695, 13.254], [7.1, 5.855, 17.599], [3.828, 8.836, 5.639], [8.132, 1.617, 12.152], [4.62, 3.964, 6.312], [4.809, 8.268, 15.009], [4.706, 5.91, 10.055], [10.39, 7.511, 9.394], [3.237, 8.404, 8.157], [7.0, 4.312, 14.318], [6.058, 5.389, 12.304], [1.868, 4.905, 14.242], [3.215, 0.178, 11.424], [7.57, 10.186, 7.456], [7.169, 4.283, 17.224], [2.565, 8.672, 6.683], [9.927, 10.264, 11.986], [9.697, 3.078, 6.614], [5.483, 3.738, 14.261], [5.663, 7.735, 11.732], [5.963, 6.274, 11.012], [2.15, 1.126, 6.082], [9.974, 0.565, 7.52], [9.91, 5.659, 6.49], [6.497, 2.114, 6.843], [4.692, 4.486, 9.304], [7.138, 0.727, 6.272], [8.492, 0.32, 11.349], [8.919, 4.444, 6.962], [8.658, 4.427, 8.58], [4.135, 9.626, 8.786], [8.575, 5.206, 10.058], [5.445, 9.237, 9.643], [3.156, 5.399, 13.402], [6.092, 4.233, 8.458], [2.094, 9.711, 12.187], [2.488, 2.455, 6.978], [8.942, 10.105, 8.338], [6.124, 3.7, 6.915], [1.508, 7.546, 6.2], [8.492, 1.073, 5.428], [7.232, 6.152, 10.044], [8.749, 0.361, 9.753], [9.657, 6.414, 10.273], [3.309, 4.565, 8.444], [6.03, 0.002, 5.327], [0.724, 1.404, 5.35], [4.609, 3.215, 10.318], [3.574, 2.66, 20.982], [5.324, 3.777, 21.264], [0.077, 5.187, 20.782], [5.317, 5.148, 22.733], [1.829, 6.534, 18.938], [7.061, 0.212, 18.66], [5.293, 2.817, 17.466], [7.077, 1.194, 22.373], [7.074, 10.437, 20.791], [7.084, 9.36, 17.126], [1.823, 10.398, 22.745], [2.971, 8.646, 14.286], [7.071, 7.911, 20.974], [5.269, 9.23, 19.001], [1.815, 9.343, 19.144], [0.183, 8.079, 13.037], [1.915, 8.049, 17.591], [3.595, 0.221, 18.681], [0.024, 5.421, 18.71], [1.93, 2.86, 17.585], [3.562, 5.188, 20.782], [8.831, 8.258, 17.235], [8.828, 3.776, 21.267], [8.821, 5.15, 22.734], [5.346, 1.266, 18.909], [5.078, 3.965, 19.131], [8.829, 10.398, 22.743], [5.324, 10.398, 22.747], [5.322, 9.028, 21.274], [3.71, 5.456, 18.682], [3.571, 10.436, 20.79], [1.848, 7.583, 15.486], [0.076, 2.661, 20.984], [3.568, 6.439, 22.367], [1.824, 3.778, 21.27], [0.145, 0.293, 18.764], [0.076, 10.438, 20.786], [0.07, 7.912, 20.977], [5.328, 2.341, 22.793], [1.816, 7.591, 22.797], [7.072, 1.722, 17.176], [3.622, 6.987, 17.318], [8.876, 1.27, 18.719], [3.575, 1.191, 22.373], [1.638, 10.312, 14.696], [3.408, 4.226, 17.153], [9.298, 8.93, 15.143], [1.827, 2.34, 22.8], [5.322, 7.588, 22.795], [9.248, 3.85, 18.93], [8.485, 6.432, 18.288], [7.069, 6.441, 22.363], [4.495, 5.104, 14.334], [7.067, 5.187, 20.778], [5.244, 8.202, 17.129], [8.822, 9.029, 21.27], [0.076, 1.19, 22.374], [1.837, 1.38, 19.037], [0.364, 4.347, 16.877], [8.779, 2.758, 17.243], [7.078, 2.662, 20.98], [8.818, 7.591, 22.794], [5.177, 2.816, 15.493], [1.731, 4.065, 19.156], [1.82, 9.029, 21.27], [3.57, 7.912, 20.983], [0.101, 9.575, 17.126], [0.279, 1.641, 17.034], [1.821, 5.149, 22.744], [8.825, 2.341, 22.8], [8.879, 9.213, 19.043], [0.07, 6.443, 22.367], [7.047, 6.903, 16.267], [6.274, 6.664, 14.003], [3.484, 9.45, 17.069], [5.732, 6.412, 18.304], [5.132, 2.864, 12.925], [0.729, 5.827, 15.511], [8.473, 3.325, 13.147], [3.534, 1.692, 17.247], [10.416, 0.319, 15.378], [9.602, 6.292, 14.579], [0.092, 6.992, 17.217]]}, "structure_after_r2SCAN": {"cell_angstrom": [10.5, 10.5, 28.0], "elements": "O Si O O O Si Si Si Si O O Si O O O O Si O O O O O O Si O Si O O O O O Si O O O O Si O O Si O O Si O Si Si O O O Si Si Si Si O Si Si O Si O O O Si Si O O O O O O O O O O Hf O O O Hf Hf Hf O O O Hf O O O O Hf Hf Hf Hf O Hf Hf O O O O O Hf Hf O O O Hf Hf Hf O O O O O O O Hf O O O O O O O Hf O O Hf Hf Hf O O Hf O O O O Hf O O O O O O Hf O Yb O O O Zr Yb O Zr O O", "tags": "10011101111111000001100011010111011110101011100001010001110100000111000122221112212121111111212211222121222122221112111221121212211122112211221211111111111", "positions_angstrom": [[4.55, 9.924, 12.034], [4.524, 10.298, 5.863], [1.972, 4.996, 6.409], [3.169, 10.415, 9.837], [3.35, 4.187, 12.255], [4.133, 2.836, 11.822], [3.104, 3.962, 6.979], [9.524, 7.103, 13.924], [5.749, 9.128, 11.262], [0.764, 8.364, 10.43], [9.37, 0.907, 15.558], [0.564, 8.909, 11.923], [3.086, 1.596, 11.84], [8.774, 4.198, 11.127], [4.598, 0.019, 7.501], [3.506, 0.895, 5.2], [0.924, 6.164, 6.874], [7.426, 4.479, 6.256], [9.435, 8.549, 8.573], [3.352, 6.561, 13.553], [7.182, 9.739, 11.606], [1.912, 10.171, 6.804], [0.801, 6.593, 8.443], [9.848, 1.529, 6.207], [8.068, 7.087, 13.349], [7.372, 4.86, 17.854], [3.828, 8.836, 5.639], [8.365, 1.53, 12.197], [4.62, 3.964, 6.312], [5.192, 7.467, 15.39], [4.689, 5.728, 10.238], [10.389, 7.513, 9.382], [3.237, 8.404, 8.157], [7.122, 3.838, 14.451], [6.219, 5.17, 12.387], [2.135, 4.27, 14.456], [3.152, 0.029, 11.456], [7.57, 10.186, 7.456], [7.45, 3.319, 17.394], [2.565, 8.672, 6.683], [9.802, 9.904, 12.089], [9.697, 3.078, 6.614], [5.646, 3.142, 14.408], [5.678, 7.612, 11.789], [5.964, 6.142, 11.153], [2.15, 1.126, 6.082], [9.974, 0.565, 7.52], [9.91, 5.659, 6.49], [6.497, 2.114, 6.843], [4.682, 4.398, 9.338], [7.138, 0.727, 6.272], [8.502, 0.159, 11.41], [8.919, 4.444, 6.962], [8.658, 4.427, 8.58], [4.135, 9.626, 8.786], [8.542, 5.256, 9.972], [5.418, 9.162, 9.663], [3.381, 4.96, 13.666], [6.092, 4.233, 8.458], [1.962, 9.697, 12.193], [2.488, 2.455, 6.978], [8.942, 10.105, 8.338], [6.124, 3.7, 6.915], [1.508, 7.546, 6.2], [8.492, 1.073, 5.428], [7.171, 6.107, 10.092], [8.752, 0.264, 9.807], [9.605, 6.442, 10.251], [3.309, 4.565, 8.444], [6.03, 0.002, 5.327], [0.724, 1.404, 5.35], [4.66, 3.083, 10.313], [3.801, 1.637, 21.134], [5.551, 2.754, 21.416], [0.304, 4.164, 20.934], [5.544, 4.125, 22.885], [1.966, 5.505, 19.13], [7.229, -0.727, 18.852], [5.456, 1.864, 17.574], [7.304, 0.171, 22.525], [7.301, 9.414, 20.943], [7.291, 8.413, 17.363], [2.05, 9.374, 22.897], [3.218, 7.99, 14.983], [7.298, 6.888, 21.126], [5.425, 8.255, 19.173], [2.056, 8.373, 19.327], [0.267, 7.731, 13.038], [2.034, 7.027, 17.838], [3.784, -0.738, 18.837], [0.187, 4.4, 18.864], [2.146, 1.888, 17.724], [3.789, 4.165, 20.934], [9.023, 7.308, 17.472], [9.054, 2.752, 21.419], [9.047, 4.127, 22.886], [5.489, 0.291, 19.074], [5.286, 2.956, 19.264], [9.056, 9.375, 22.895], [5.551, 9.375, 22.899], [5.548, 8.005, 21.426], [3.877, 4.435, 18.848], [3.798, 9.413, 20.942], [1.955, 6.712, 15.762], [0.303, 1.638, 21.136], [3.794, 5.416, 22.519], [2.051, 2.755, 21.422], [0.372, -0.648, 18.955], [0.302, 9.415, 20.938], [0.297, 6.889, 21.129], [5.555, 1.318, 22.945], [2.043, 6.568, 22.949], [7.185, 0.766, 17.39], [3.816, 6.079, 17.621], [9.062, 0.247, 18.853], [3.802, 0.168, 22.525], [1.894, 9.523, 14.952], [3.618, 3.261, 17.28], [9.529, 7.947, 15.373], [2.054, 1.317, 22.952], [5.549, 6.565, 22.947], [9.477, 2.825, 19.135], [8.716, 5.437, 18.599], [7.296, 5.418, 22.515], [4.705, 4.531, 14.564], [7.294, 4.164, 20.93], [5.522, 7.176, 17.394], [9.049, 8.006, 21.422], [0.303, 0.166, 22.526], [2.106, 0.411, 19.212], [0.581, 3.416, 16.984], [8.928, 1.737, 17.426], [7.305, 1.639, 21.132], [9.044, 6.568, 22.946], [5.462, 2.121, 15.585], [1.992, 3.06, 19.307], [2.047, 8.006, 21.422], [3.796, 6.888, 21.135], [0.313, 8.61, 17.362], [0.552, 0.674, 17.282], [2.048, 4.126, 22.896], [9.052, 1.318, 22.952], [9.099, 8.214, 19.26], [0.297, 5.42, 22.519], [7.377, 5.982, 16.569], [6.512, 6.064, 14.264], [3.588, 8.472, 17.136], [5.954, 5.384, 18.472], [5.268, 2.52, 12.951], [0.811, 4.979, 15.628], [8.464, 3.389, 12.894], [3.74, 0.708, 17.338], [10.584, -0.658, 15.631], [9.892, 5.485, 14.304], [0.214, 6.003, 17.394]]}, "run_times": ["melt and quench of 2 cells with the learned potential PET-MAD, 64 runs (155 atoms): 2,494 to 3,785 s each on 4 vCPUs (AMD EPYC, Intel Xeon).", "r²SCAN relaxation in VASP, 128 runs (155 atoms): 905 to 5,719 s each on 16 vCPUs (AMD EPYC, Intel Xeon).", "HSE06 single point in VASP, 4 runs (155 atoms): 1,157 to 1,692 s each on 16 vCPUs (AMD EPYC, Intel Xeon)."]}